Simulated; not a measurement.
{"formula": "KPbCoCl5", "space_group": "C2/c", "property": "relaxed structure and formation energy", "method": {"name": "r²SCAN+U+rVV10 (U = 2.3 eV on Co)", "program": "dft", "known_error": "On oxides and halides with a U in our tests, it missed measured formation enthalpies by 0.03 eV per atom and volumes by 2% on average. Its competing phases and elements may have used any of our builds. Put on one zero, their energies agreed within 0.13 meV per atom in nine of ten, but about one magnetic run in fifty ended in another state."}, "notes": ["A learned potential took the relaxation's first steps, and DFT finished it. No distortion of lower symmetry was looked for, except any that an order of spins or orbitals brings, so the crystal may be unstable against one.", "The values with spin–orbit coupling rest on a further run, with no atom moved and the spins started along c. All the others leave it out. In our tests on four compounds of Pb, formation energies lay 0.12 eV per atom below measured enthalpies on average without the coupling, and 0.03 below with it.", "The hull is built from a list of measured and predicted phases of these elements, in the same method. Most of those were relaxed by a learned potential and then loosely by DFT, which in a few left the potential's cell as it was.", "The energies of the metals with a U, and of O₂, F₂ and Cl₂, each have a shift that is fitted to measured formation enthalpies.", "A label such as Cl1 counts that element's sites, in the structure's order.", "The formation energy is relative to bcc K, fcc Pb, Co's fitted energy and Cl₂'s fitted energy.", "Our list of phases has no other structure of this formula, so none was compared.", "In our tests on five chlorides and bromides, the gap in r²SCAN with a U was up to 1.5 eV too narrow.", "With spin–orbit coupling a gap in r²SCAN+U+rVV10 is usually too narrow, so it needn't be nearer the real one than the gap without.", "r²SCAN+U+rVV10 can choose the wrong magnetic order, or give one to a crystal that really has none."], "caution": "Some of these results are doubtful; see the notes after them.", "structure": {"cell": {"a": 8.876, "b": 12.108, "c": 9.693, "beta": 112.74}, "sites": [["K", "4e", 0, 0.3602, 0.25], ["Pb", "4a", 0, 0, 0], ["Co", "4e", 0, 0.684, 0.25], ["Cl", "4e", 0, 0.1113, 0.25], ["Cl", "8f", 0.1351, 0.2093, 0.6421], ["Cl", "8f", 0.1639, 0.4272, 0.9408]], "relaxed_in": "r²SCAN+U+rVV10 (U = 2.3 eV on Co)", "before_relaxation": {"source": "a calculated one from the Alexandria database", "space_group": "C2/c", "cell": {"a": 9.122, "b": 12.167, "c": 10.132, "beta": 113.29}, "sites": [["K", "4e", 0, 0.3534, 0.25], ["Pb", "4a", 0, 0, 0], ["Co", "4e", 0, 0.6837, 0.25], ["Cl", "4e", 0, 0.1018, 0.25], ["Cl", "8f", 0.1269, 0.211, 0.6436], ["Cl", "8f", 0.1645, 0.4285, 0.9256]]}}, "values": {"formation_energy_eV_per_atom": -1.425, "energy_above_hull_meV_per_atom": 69, "band_gap_eV": 3.14, "gap_is_direct": true, "least_direct_gap_eV": 3.14, "density_g_per_cm3": 3.34, "volume_Å3_per_atom": 30.02, "magnetic_order": "antiferromagnetic", "kind_of_order_is_decided_in_this_method": true, "net_moment_μB_per_formula_unit": 0.0, "formation_energy_with_spin_orbit_eV_per_atom": -1.386, "band_gap_with_spin_orbit_eV": 3.0, "dimensions_of_bonding": 3, "is_polar": false, "nearest_neighbours_Å": {"Co–Cl": 2.27, "Pb–Cl": 2.77, "K–Cl": 3.01}, "neighbours": {"K": "9 Cl (5 at 3.01 to 3.18 and 4 at 3.89 to 3.96 Å)", "Pb": "6 Cl (2 at 2.77, 2 at 2.91 and 2 at 2.95 Å) [PbCl₆ octahedron, angles 81 to 99°]", "Co": "4 Cl (2 at 2.27 and 2 at 2.29 Å) [CoCl₄ tetrahedron, angles 104 to 115°]", "Cl1": "2 Pb at 2.77 Å and 1 K at 3.01 Å", "Cl2": "1 Co at 2.27 Å, 1 Pb at 2.91 Å and 1 K at 3.11 Å", "Cl3": "1 Co at 2.29 Å, 1 Pb at 2.95 Å and 2 K at 3.18 and 3.89 Å"}, "shortest_distances_of_other_pairs_Å": {"K–Co": 3.92}, "lowest_mixture_of_other_formulas": [{"formula": "KPb2Cl5", "space_group": "P2_1/c", "share_of_atoms": 0.5, "formation_energy_eV_per_atom": -1.618, "structure_is_from": "the Materials Project"}, {"formula": "KCoCl3", "space_group": "Pnma", "share_of_atoms": 0.312, "formation_energy_eV_per_atom": -1.556, "structure_is_by_analogy": true}, {"formula": "CoCl2", "space_group": "R-3m", "share_of_atoms": 0.188, "formation_energy_eV_per_atom": -1.06, "structure_is_from": "the Materials Project"}], "energy_above_that_mixture_meV_per_atom": 69}, "notes_on_the_results": {"notes": ["The lowest orders that were compared lie within 1 meV per magnetic atom of each other, so in this method the crystal would order only below about 10 K, if at all, unless other pairs of spins couple more strongly.", "Through its 6 Cl, Pb shares corners with 2 Pb (Pb–Cl–Pb 122°) and 4 Co. Through its 4 Cl, Co shares corners with 4 Pb. That count leaves out K.", "Occupations of the d shells' natural orbitals, out of 1 for each spin, with U = 2.3 eV on Co: Co, majority 1.00 × 5 and minority 0.99 × 2, 0.12, 0.10 × 2.", "The electrons with a U may settle in several states, and this is the lowest that a search found in this cell.", "The band gap is direct, at the zone-boundary point k = (0, 1, 0). Here k is in the reciprocal axes of the conventional cell."]}, "run_times": {"relaxation_and_ground_state": ["The learned potential PET-OMat, first guess at the structure, which DFT may not use (16 atoms): 8 s on 4 vCPUs (AMD EPYC).", "r²SCAN+U+rVV10 single point, 18 runs (spin-polarised): from 11 s (16 atoms, 3×3×3 k-mesh) to 57 s (16 atoms, 96 k-points) on 16 vCPUs, summing to 6.9 min.", "r²SCAN+U+rVV10 single point, 3 runs (16 atoms, light settings): from 20 s (3×3×3 k-mesh) to 46 s (16 k-points, spin-polarised) on 4 vCPUs, summing to 1.8 min.", "r²SCAN+U+rVV10 search for the lowest filling of the orbitals, 2 runs (16 atoms, 9 k-points, spin-polarised, light settings): 73 s to 3.8 min each on 4 vCPUs.", "r²SCAN+U+rVV10 relaxation (16 atoms, 3×3×3 k-mesh, spin-polarised, 6 steps): 33 s on 16 vCPUs (Intel Xeon).", "r²SCAN+U+rVV10 single point with band energies, 3 runs (16 atoms, spin-polarised): from 24 s (16 k-points, bands at 10 k-points) to 85 s (96 k-points, bands at 55 k-points) on 16 vCPUs (Intel Xeon), summing to 2.3 min.", "r²SCAN+U+rVV10+SOC single point with band energies, 2 runs (16 atoms, 16 k-points): 30 s (bands at 10 k-points) and 94 s (with a search for the band edges over many further k-points) on 16 vCPUs (Intel Xeon).", "Together these used 3.6 vCPU-hours."]}}